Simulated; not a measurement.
{"formula": "ScMg", "space_group": "Pm-3m", "property": "phonon spectrum", "method": {"name": "harmonic phonons by finite displacements in r²SCAN", "program": "The DFT code for the forces and phonopy 4.13 for the interpolation, with our own scripts for the force constants and sums", "known_error": "In our tests on crystals that r²SCAN makes magnetic metals, the highest optical frequency at Γ, without any longitudinal shift, was typically 4% from the measured one and at worst 19% (12 crystals), but it gave a stable ferromagnet (hcp Co) a large imaginary mode in two programs."}, "notes": ["The force constants are from frozen waves at 10 distinct wavevectors, on a superlattice that is at least 12 Å across.", "Its magnetic state has less symmetry than its space group, as has any distortion that comes with it, which can split modes, and where it makes two kinds of one named point, the softer is listed.", "The electrons are smeared by 0.15 eV, which weakens any anomaly that comes from the Fermi surface.", "The sums over the modes are given whether or not the crystal survives to each temperature, and leave out anharmonicity, thermal expansion, the electrons' part and the spins' part.", "The k-points can move a metal's low modes far: in our tests a denser mesh raised one by half in one metal, and made a large imaginary one real in another.", "The spectrum is that of this magnetic state, and weak moments that the real metal lacks could hide an instability.", "An instability that the Fermi surface causes between the calculated wavevectors could be missed, as could a weak one to a uniform strain.", "The Debye temperature is that of a Debye spectrum with the same mean frequency, and can lie far from the usual one, which rests on the sound waves.", "The dispersion's lines are in the reciprocal axes of the conventional cell, and run from Γ up to the wave that doubles the primitive cell. A point with * is interpolated, which is least sure for the lowest branches, and can make a real mode imaginary. The moments make some equivalent directions unlike. Each line is only one of those, and its indices don't say which."], "caution": "Some of these results are doubtful; see the notes after them.", "values": {"has_imaginary_modes": false, "highest_frequency_cm-1": 268, "optical_frequencies_at_gamma_cm-1": [268, 268, 268], "frequencies_at_zone_boundary_cm-1": {"M": [73, 73, 137, 238, 251, 254], "X": [143, 163, 163, 211, 225, 225], "R": [182, 183, 183, 215, 220, 220]}, "dispersion_cm-1": {"(ζ, 0, 0)": {"ζ = 0": [0, 0, 0, 268, 268, 268], "ζ = 1/8*": [53, 56, 56, 262, 263, 264], "ζ = 1/4*": [101, 104, 107, 245, 251, 252], "ζ = 3/8*": [132, 147, 148, 221, 236, 236], "ζ = 1/2": [145, 167, 167, 207, 225, 226]}, "(ζ, ζ, 0)": {"ζ = 0": [0, 0, 0, 268, 268, 268], "ζ = 1/8*": [34, 74, 103, 248, 259, 268], "ζ = 1/4": [61, 129, 158, 219, 243, 265], "ζ = 3/8*": [77, 114, 143, 238, 244, 260], "ζ = 1/2": [82, 82, 138, 239, 256, 256]}, "(ζ, ζ, ζ)": {"ζ = 0": [0, 0, 0, 268, 268, 268], "ζ = 1/8*": [63, 64, 126, 237, 263, 264], "ζ = 1/4*": [120, 121, 132, 232, 249, 251], "ζ = 3/8*": [135, 163, 163, 229, 232, 241], "ζ = 1/2": [182, 183, 183, 215, 220, 220]}}, "density_of_states": {"bin_width_cm-1": 20, "percent_of_modes": [0, 0, 1, 3, 8, 9, 10, 13, 5, 0, 2, 22, 23, 3]}, "mean_frequency_cm-1": 182, "mean_frequency_by_element_cm-1": {"Sc": 152, "Mg": 213}, "debye_temperature_of_the_mean_frequency_K": 349, "widest_gap_cm-1": 24, "branch_groups": [{"branches": 3, "range_cm-1": [0, 183], "kinetic_energy_percent": {"Sc": 80, "Mg": 20}}, {"branches": 3, "range_cm-1": [207, 268], "kinetic_energy_percent": {"Mg": 80, "Sc": 20}}], "zero_point_energy_meV_per_atom": 33.9, "vibrational_free_energy_meV_per_atom": {"50 K": 34, "100 K": 31, "200 K": 14, "298 K": -13, "600 K": -139, "1000 K": -365}, "vibrational_entropy_J_per_K_mol_atoms": {"50 K": 2.3, "100 K": 9.2, "200 K": 22.0, "298 K": 30.9, "600 K": 47.7, "1000 K": 60.3}, "isochoric_heat_capacity_J_per_K_mol_atoms": {"50 K": 5.6, "100 K": 14.6, "200 K": 21.4, "298 K": 23.2, "600 K": 24.5, "1000 K": 24.8}, "isochoric_specific_heat_at_298_K_J_per_g_K": 0.671, "mean_on_site_force_constant_N_per_m": {"Sc": 69, "Mg": 69}, "rms_displacement_along_one_axis_at_298_K_Å": {"Sc": 0.108, "Mg": 0.11}, "rms_displacement_along_one_axis_at_0_K_Å": {"Sc": 0.054, "Mg": 0.061}}, "structure": {"cell": {"a": 3.598}, "sites": [["Sc", "1a", 0, 0, 0], ["Mg", "1b", 0.5, 0.5, 0.5]], "relaxed_in": "r²SCAN", "starting_structure": "a calculated one from the Materials Project"}, "ground_state": {"method": "r²SCAN", "program": "dft", "energy_above_hull_meV_per_atom": 0, "magnetic_order": "antiferromagnetic", "kind_of_order_is_decided_in_this_method": false}, "notes_on_the_results": {"notes": ["Those differ slightly, which adds to the error of any difference between the runs, and can by itself fail a check.", "The zone's boundary is listed only where a wave doubles the cell. The softest mode there has 64% of its kinetic energy on Sc and 36% on Mg.", "The forces are those of its calculated antiferromagnetic order at 0 K.", "The remaining notes are on the crystal's structure and ground state.", "The magnetic order is undecided, since the lowest states are too close to rank with confidence. DFT often gives a metal weak moments that the real one lacks, so this one's may not be real.", "In its magnetic order, a distortion strains the crystal by up to 0.8%, which is averaged out in the structure that is given."]}, "run_times": {"this_property": ["r²SCAN single point (4 atoms, 2,800 k-points, spin-polarised): 36 s on 4 vCPUs (AMD EPYC).", "r²SCAN single point, 12 runs (spin-polarised): from 53 s (8 atoms, 1,400 k-points) to 3.3 min (16 atoms, 700 k-points) on 16 vCPUs (AMD EPYC), summing to 19 min.", "r²SCAN single point, 4 runs (16 atoms, 700 k-points, spin-polarised): 8.9 to 11 min each on 16 vCPUs (AMD EPYC), summing to 39 min.", "phonopy, phonon spectrum and thermal properties from given force constants (2 atoms): 2 s on 4 vCPUs (AMD EPYC).", "phonopy, phonon density of states from given force constants (2 atoms): 1 s on 4 vCPUs (AMD EPYC).", "phonopy, phonon dispersion from given force constants (2 atoms): 1 s on 4 vCPUs (AMD EPYC).", "Together these used 16 vCPU-hours."]}}